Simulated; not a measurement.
{"formula": "SmPtSn", "space_group": "P-62m", "property": "Mössbauer parameters", "of": {"nucleus": "119Sn"}, "method": {"name": "r²SCAN", "program": "our DFT code", "known_error": "In our tests its isomer shifts missed 27 measured ones by 0.12 mm/s on average, and its splittings were typically a quarter off, and too large for tin(II)."}, "notes": ["The parameters are for atoms at rest. Velocities are for the γ ray of 23.87 keV. The splitting has the sign of eQVzz, for the excited level's tabulated quadrupole moment Q of −132 mb (Stone, IAEA, INDC(NDS)-0833, 2021).", "The isomer shift is against CaSnO₃ or SnO₂, from the density at the nucleus by a straight line that is fitted to the measured shifts of 27 sites. How well it ranks similar crystals hasn't been tested. Any hyperfine field from the 4f moments of Sm is left out.", "Spin–orbit coupling is left out, which can move the gradients at and beside Pt and Sn. In our tests it moved some heavy elements' by next to nothing, and Bi's in Bi₂Se₃ by over half.", "The remaining notes are on the crystal's structure and ground state.", "Sm is calculated as trivalent, with its 4f electrons held in the core, so their moment and levels are left out. Its PAW file is pslibrary's, regenerated with an added f projector that was set by agreement with VASP.", "The ground state's values with spin–orbit coupling are our DFT code's without it, plus the changes that VASP finds in r²SCAN, since our DFT code can't add it with our PAW files that hold 4f electrons in the core."], "values": {"sites": {"Sn": {"isomer_shift_mm_per_s": 1.69, "quadrupole_splitting_mm_per_s": -0.65, "Vzz_1e21_V_per_m2": 7.67, "asymmetry": 0.4, "Vzz_axis": "at right angles to c"}}}, "structure": {"cell": {"a": 7.547, "c": 4.083}, "sites": [["Sm", "3f", 0.4083, 0, 0], ["Pt", "1a", 0, 0, 0], ["Pt", "2d", "1/3", "2/3", 0.5], ["Sn", "3g", 0.7449, 0, 0.5]], "relaxed_in": "r²SCAN", "starting_structure": "a calculated one from the Materials Project"}, "ground_state": {"method": "r²SCAN", "program": "our DFT code", "energy_above_hull_meV_per_atom": 0, "magnetic_order_without_4f_moments": "none"}, "notes_on_the_results": {"notes": ["By Löwdin's projections, Sn's valence shell holds 1.37 s and 2.95 p electrons, of which the p orbital along the axis of Vzz holds 0.90 electrons, and the two across it 1.02 each on average. These counts move charge from anions to cations, so they compare only between sites with like neighbours, and to about 0.03 electron. In our tests an imbalance of under 0.2 electron followed the gradient poorly. In a few test crystals an s electron was worth about +3.6 mm/s of shift, and a p electron −0.4."]}, "run_times": {"this_property": ["Our DFT code, r²SCAN single point with electric field gradients (9 atoms, 2,420 k-points): 24 s on 16 vCPUs (AMD EPYC).", "Our DFT code, r²SCAN single point with electric field gradients (9 atoms, 1,296 k-points): 53 s on 4 vCPUs (AMD EPYC).", "Our DFT code, r²SCAN single point (9 atoms, 588 k-points): 41 s on 4 vCPUs (AMD EPYC).", "Together these used 13 vCPU-minutes."]}}